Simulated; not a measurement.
{"formula": "La3AsS5Br2", "space_group": "Cc", "property": "band gap", "method": {"name": "HSE06, without phonons or spin–orbit coupling, but for the values that name the coupling", "program": "dft", "known_error": "In our tests on 150 semiconductors to which it gave 1 to 4 eV, HSE06 missed the measured gap by 0.3 eV on average, and was up to about 1 eV too narrow in ionic ones."}, "notes": ["Coordinates of k are in the reciprocal axes of the conventional cell."], "values": {"band_gap_eV": 3.1, "gap_type": "indirect", "valence_top_at": "Γ", "conduction_bottom_at": "zone-boundary point k = (1, 0, 0)", "least_direct_gap_eV": 3.2, "least_direct_gap_at": "Γ", "band_gap_with_spin_orbit_eV": 3.08}, "measured": ["Measured: band gap 2.83 eV (monoclinic, Pr3AsS5Cl2 type, powder, 300 K, UV-Vis diffuse reflectance)."], "structure": {"cell": {"a": 22.3, "b": 7.15, "c": 7.158, "beta": 98.52}, "sites": [["La", "4a", 0, 0.197, 0], ["La", "4a", 0.1505, 0.1997, 0.4971], ["La", "4a", 0.3488, 0.2942, 0.8542], ["As", "4a", 0.3025, 0.1916, 0.3029], ["S", "4a", 0.0777, 0.0494, 0.7505], ["S", "4a", 0.2366, 0.048, 0.8304], ["S", "4a", 0.2679, 0.4132, 0.4867], ["S", "4a", 0.3783, 0.0795, 0.5193], ["S", "4a", 0.4199, 0.4452, 0.1824], ["Br", "4a", 0.0055, 0.3787, 0.3863], ["Br", "4a", 0.1369, 0.3862, 0.1095]], "relaxed_in": "r²SCAN+rVV10", "starting_structure": "a guess, made by putting other elements into another crystal's structure, and relaxing or resizing it with learned potentials"}, "ground_state": {"method": "r²SCAN+rVV10", "program": "dft", "energy_above_hull_meV_per_atom": 0, "band_gap_eV": 2.46, "magnetic_order": "none"}, "notes_on_the_results": {"notes": ["At their nearest, the two edges' k-points lie 0.28 Å⁻¹ apart.", "The gap with spin–orbit coupling is HSE06's, less the 0.02 eV that the coupling takes from the gap in r²SCAN on this structure."]}, "run_times": {"this_property": ["HSE06 single point with band energies (22 atoms, 25 k-points, bands at 5 k-points): 56 s on 32 vCPUs (Intel Xeon).", "r²SCAN single point (22 atoms, 25 k-points): 15 s on 4 vCPUs (AMD EPYC).", "r²SCAN single point (22 atoms, 100 k-points): 31 s on 16 vCPUs (Intel Xeon).", "r²SCAN single point with band energies, 2 runs (22 atoms, 25 k-points): 22 s (bands at 10 k-points) and 52 s (bands at 64 k-points) on 16 vCPUs (Intel Xeon).", "r²SCAN+SOC single point with band energies (22 atoms, 25 k-points, with a search for the band edges over many further k-points): 2.7 min on 16 vCPUs (Intel Xeon).", "Together these used 1.7 vCPU-hours.", "Of these, the runs added for a study of the band edges with spin–orbit coupling (methods run: r²SCAN, r²SCAN+SOC) used 73 vCPU-minutes.", "A calculation may also rest on runs that weren't added for it."]}}